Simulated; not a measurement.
{"formula": "Sr0.65Ca0.35WO4", "space_group": "I4_1/a", "property": "random alloy", "of": {"alloy": "Sr1-xCaxWO4", "x": 0.35}, "method": {"name": "r²SCAN on a special quasirandom cell of 120 atoms, at 0 K and without the entropy of mixing; the gap is HSE06's without spin–orbit coupling, self-consistent on one k-point, plus what a dense mesh adds in the end members, and with degenerate band edges averaged", "program": "The DFT code, and icet 4.0 for the arrangement", "known_error": "In our tests on 35 oxides of early transition metals to which it gave over 4 eV, HSE06's gap was always wider than the measured one, mostly an edge of absorption, by 1.0 eV on average; in 15 alloys, mostly of tetrahedral semiconductors, its bowing was 0.2 eV off on average."}, "notes": ["A point with no name holds a band edge of an end member, and in the alloy may lie on a valley's slope.", "The gap with spin–orbit coupling is HSE06's, less the 0.05 eV that the coupling takes from the end members' gaps in r²SCAN, in proportion.", "In our tests two codes' mixing energies differed by up to 1.3 meV per atom, which here would be 0.03 eV in the interaction parameter.", "The distances are means over each shared site's 8 nearest atoms.", "The formation energy is relative to fcc Ca, fcc Sr (ferromagnetic in r²SCAN, unlike the real metal; the moments lower that metal by about 8 meV per Sr atom), bcc W and O₂ molecules.", "Coordinates of k are in the reciprocal axes of the conventional cell."], "structure": {"origin_choice": 2, "cell": {"a": 5.367, "c": 11.729}, "sites": [[{"Sr": 0.65, "Ca": 0.35}, "4a", 0, 0.25, 0.125], ["W", "4b", 0, 0.25, 0.625], ["O", "16f", 0.1453, 0.013, 0.7087]], "relaxed_in": "r²SCAN", "starting_structure": "one between the relaxed SrWO4 and CaWO4, both begun in the structure of SrWO4, which is a calculated one from the Materials Project"}, "values": {"band_gap_eV": 5.93, "band_gap_with_spin_orbit_eV": 5.88, "gap_type": "direct", "valence_top_at": "Γ", "conduction_bottom_at": "Γ", "gaps_to_the_conduction_edge_at_other_points_eV": {"near k = (0.36, 0.54, 0)": 6.14}, "bowing_at_this_x_eV": 0.09, "end_members_gaps_in_this_structure_eV": {"SrWO4": 6.07, "CaWO4": 5.71}, "mixing_energy_meV_per_atom": 5.4, "interaction_parameter_eV_per_shared_site": 0.143, "formation_energy_eV_per_atom": -2.88, "density_g_per_cm3": 6.27, "volume_Å3_per_atom": 14.08, "volume_above_vegards_law_percent": 0.1, "mean_nearest_neighbour_distances_Å": {"Sr–O": 2.58, "Ca–O": 2.5}}, "ground_state": {"method": "r²SCAN", "program": "dft", "energy_above_hull_meV_per_atom": 5}, "notes_on_the_results": {"notes": ["The structure is the supercell's average, in SrWO4's symmetry, and the atoms lie up to 0.12 Å from its sites. A learned potential took the relaxation's first steps, and DFT finished it."]}, "run_times": {"this_property": ["r²SCAN single point, 4 runs (12 atoms): from 3 s (32 k-points) to 10 s (80 k-points) on 4 vCPUs (AMD EPYC), summing to 24 s.", "r²SCAN relaxation (12 atoms, 75 k-points, 5 steps): 6 s on 4 vCPUs (AMD EPYC).", "r²SCAN single point with band energies, 3 runs (12 atoms): from 6 s (75 k-points, bands at 3 k-points) to 12 s (75 k-points, bands at 49 k-points) on 4 vCPUs (AMD EPYC), summing to 24 s.", "r²SCAN+SOC single point with band energies, 2 runs (12 atoms): 7 s (32 k-points, bands at 6 k-points) and 12 s (10 k-points, bands at 2 k-points) on 4 vCPUs (AMD EPYC).", "The learned potential PET-MAD, first guess at the structure, which DFT may not use (12 atoms): 14 s on 4 vCPUs (AMD EPYC).", "r²SCAN single point, 3 runs (12 atoms): from 11 s (80 k-points) to 13 s (245 k-points) on 4 vCPUs (Intel Xeon), summing to 36 s.", "r²SCAN relaxation (12 atoms, 75 k-points, 5 steps): 15 s on 4 vCPUs (Intel Xeon).", "r²SCAN relaxation (120 atoms, 2×2×2 k-mesh, 4 steps): 93 s on 16 vCPUs (AMD EPYC).", "r²SCAN single point with band energies, 3 runs (12 atoms): from 6 s (10 k-points, bands at 2 k-points) to 16 s (75 k-points, bands at 80 k-points) on 4 vCPUs (Intel Xeon), summing to 29 s.", "r²SCAN single point with band energies (120 atoms, 1 k-point, bands at 5 k-points): 46 s on 16 vCPUs (Intel Xeon).", "The learned potential PET-MAD, relaxations of the shaken end members, with the choice of their supercell (120 atoms): 68 s on 4 vCPUs (AMD EPYC).", "HSE06 single point with band energies, 2 runs (12 atoms, bands at 2 k-points): 13 s (32 k-points) and 23 s (10 k-points) on 16 vCPUs (AMD EPYC).", "HSE06 single point with band energies, 2 runs (12 atoms, bands at 2 k-points): 12 s (32 k-points) and 16 s (10 k-points) on 16 vCPUs.", "icet and the learned potential PET-MAD, search for a special quasirandom structure, and its relaxation to start DFT from (120 atoms): 60 s on 4 vCPUs (AMD EPYC).", "r²SCAN+SOC single point with band energies (12 atoms, 10 k-points, bands at 2 k-points): 12 s on 4 vCPUs (Intel Xeon).", "HSE06 single point with unfolded bands (120 atoms, 1 k-point, bands at 2 k-points): 44 min on 16 vCPUs (Intel Xeon).", "Together these used 13 vCPU-hours.", "Of these, the runs added for a random alloy's supercell (methods run: r²SCAN, a learned potential, HSE06, r²SCAN+SOC) used 13 vCPU-hours.", "A calculation may also rest on runs that weren't added for it.", "Its runs, timed or not, include those on its pure end members."]}}